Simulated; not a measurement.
{"formula": "MnCr3Te8", "space_group": "R-3m", "property": "plasma frequency and Fermi velocity", "method": {"name": "r²SCAN+rVV10", "program": "Our DFT code and BoltzTraP2 26.3.1", "known_error": "In our tests on 28 metals, its plasma frequencies missed the measured ones by 13% in the median and were mostly too high, most of all in the magnets Fe and FeSn, at 1.7 and 2.6 times the measured."}, "notes": ["BoltzTraP2 interpolated the bands from 3913 irreducible k-points. The sums over the Fermi surface are at 300 K, without spin–orbit coupling. The plasma frequency is Drude's, unscreened. All electrons are taken to have one mean free path λ, which isn't calculated. Correlations that make electrons heavier are left out.", "These are the figures of the magnetic order that is given, and can change much with that order.", "The remaining notes are on the crystal's structure and ground state.", "r²SCAN+rVV10 can give a metal moments that are too large, or that the real one lacks, and can choose the wrong order."], "structure": {"cell": {"a": 7.603, "c": 19.224}, "sites": [["Mn", "3a", 0, 0, 0], ["Cr", "9e", 0.5, 0, 0], ["Te", "6c", 0, 0, 0.2514], ["Te", "18h", 0.1663, 0.8337, 0.0814]], "relaxed_in": "r²SCAN+rVV10", "starting_structure": "a calculated one from the Alexandria database"}, "values": {"plasma_frequency_eV": 3.26, "rms_fermi_velocity_1e5_m_per_s": 5.51, "resistivity_times_mean_free_path_1e-16_ohm_m2": 27.7, "lowest_plasma_frequency_eV": 2.43, "highest_plasma_frequency_eV": 3.6, "resistivity_times_mean_free_path_along_best_axis_1e-16_ohm_m2": 22.5, "resistivity_times_mean_free_path_along_worst_axis_1e-16_ohm_m2": 52.0, "spin_polarisation_of_current_percent": -3}, "ground_state": {"method": "r²SCAN+rVV10", "program": "our DFT code", "energy_above_hull_meV_per_atom": 20, "magnetic_order": "ferromagnetic"}, "repeats": [{"of": "a sum over the Fermi surface", "report": ["Fermi surface at 300 K, on the structure that our DFT code relaxed, by BoltzTraP2 on VASP's bands in r²SCAN+rVV10 without spin–orbit coupling.", "The plasma frequency is 3.58 eV in the ab plane and 2.44 along c, with a root mean square of 3.24. The root-mean-square velocity is 5.48 × 10⁵ m/s.", "With one mean free path for all electrons, the resistivity times that path is 22.8 × 10⁻¹⁶ Ω m² in the ab plane and 51.9 along c, with a harmonic mean of 28.0.", "The mean plasma frequency is 2.23 eV for the majority spin and 2.36 eV for the minority spin, which add in squares. In this sum the two have 0.23 and 0.13 states per eV and atom, with root-mean-square velocities of 4.74 and 6.57 × 10⁵ m/s. With one relaxation time, the current's spin polarisation is 5%, in favour of the minority spin.", "Each run chooses its own uniform k-mesh, which here has 10,648 points, so part of any difference from another run may be the mesh's."], "run_times": {"this_calculation": ["BoltzTraP2, band interpolation and Boltzmann transport, 5 runs (12 atoms, 10 bands): from 9 s (476 irreducible k-points) to 45 s (2,796 irreducible k-points) on 4 vCPUs (AMD EPYC), summing to 95 s."]}}], "notes_on_the_results": {"notes": ["The plasma frequency is 3.60 eV in the ab plane and 2.43 along c, with a root mean square of 3.26.", "The resistivity times λ is 22.5 × 10⁻¹⁶ Ω m² in the ab plane and 52.0 along c, with a harmonic mean of 27.7.", "The mean plasma frequency is 2.27 eV for the majority spin and 2.34 eV for the minority spin, which add in squares. In these sums the two spins have 0.23 and 0.13 states per eV and atom, with root-mean-square velocities of 4.81 and 6.55 × 10⁵ m/s. With one relaxation time, the current's spin polarisation is 3%, in favour of the minority spin.", "The remaining notes are on the crystal's structure and ground state.", "The crystal's relaxation began in space group C2/m with 12 atoms in the primitive cell, and ended within 0.03 Å of the higher symmetry of space group R-3m."]}, "run_times": {"this_property": ["Our DFT code, r²SCAN+rVV10 single point with band energies, 18 runs (12 atoms, 320 k-points, spin-polarised): from 44 s (bands at 68 k-points) to 95 s (bands at 489 k-points) on 16 vCPUs (AMD EPYC), summing to 24 min.", "BoltzTraP2, band interpolation and Boltzmann transport, 4 runs (12 atoms, 10 bands): from 11 s (68 irreducible k-points) to 21 s (1,305 irreducible k-points) on 4 vCPUs (AMD EPYC), summing to 57 s.", "BoltzTraP2, band interpolation and Boltzmann transport (12 atoms, 11 bands, 3,913 irreducible k-points): 61 s on 32 vCPUs (AMD EPYC).", "Together these used 7.1 vCPU-hours."]}}